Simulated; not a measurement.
{"formula": "DyRu3B2", "space_group": "P6/mmm", "property": "plasma frequency and Fermi velocity", "method": {"name": "r²SCAN", "program": "Our DFT code and BoltzTraP2 26.3.1", "known_error": "In our tests on 28 metals, its plasma frequencies missed the measured ones by 13% in the median and were mostly too high, most of all in the magnets Fe and FeSn, at 1.7 and 2.6 times the measured."}, "notes": ["BoltzTraP2 interpolated the bands from 528 irreducible k-points. The sums over the Fermi surface are at 300 K, without spin–orbit coupling. The plasma frequency is Drude's, unscreened. All electrons are taken to have one mean free path λ, which isn't calculated. Correlations that make electrons heavier are left out.", "The remaining notes are on the crystal's structure and ground state.", "Dy is calculated as trivalent, with its 4f electrons held in the core, so their moment and levels are left out. Its PAW file is pslibrary's, regenerated with an added f projector that was set by agreement with VASP."], "structure": {"cell": {"a": 5.469, "c": 3.016}, "sites": [["Dy", "1a", 0, 0, 0], ["Ru", "3g", 0.5, 0, 0.5], ["B", "2c", "1/3", "2/3", 0]], "relaxed_in": "r²SCAN", "starting_structure": "a measured one from the Crystallography Open Database"}, "values": {"plasma_frequency_eV": 4.5, "rms_fermi_velocity_1e5_m_per_s": 4.17, "resistivity_times_mean_free_path_1e-16_ohm_m2": 11.2, "lowest_plasma_frequency_eV": 3.97, "highest_plasma_frequency_eV": 5.42, "resistivity_times_mean_free_path_along_best_axis_1e-16_ohm_m2": 8.84, "resistivity_times_mean_free_path_along_worst_axis_1e-16_ohm_m2": 12.9}, "ground_state": {"method": "r²SCAN", "program": "our DFT code", "energy_above_hull_meV_per_atom": 0, "magnetic_order_without_4f_moments": "none"}, "notes_on_the_results": {"notes": ["The plasma frequency is 3.97 eV in the ab plane and 5.42 along c, with a root mean square of 4.50. On their own k-mesh, these sums have 0.58 states per eV and atom at the Fermi level.", "The resistivity times λ is 12.9 × 10⁻¹⁶ Ω m² in the ab plane and 8.84 along c, with a harmonic mean of 11.2."]}, "run_times": {"this_property": ["Our DFT code, r²SCAN single point with band energies, 4 runs (6 atoms, 637 k-points): from 8 s (bands at 96 k-points) to 16 s (bands at 320 k-points) on 4 vCPUs (AMD EPYC), summing to 45 s.", "Our DFT code, r²SCAN single point with band energies (6 atoms, 637 k-points, bands at 528 k-points): 9 s on 16 vCPUs (AMD EPYC).", "BoltzTraP2, band interpolation and Boltzmann transport, 3 runs (6 atoms, 5 bands): from 7 s (96 irreducible k-points) to 11 s (528 irreducible k-points) on 4 vCPUs (AMD EPYC), summing to 27 s.", "Together these used 7.2 vCPU-minutes."]}}